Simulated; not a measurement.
{"formula": "Sr2SnO4", "space_group": "Cmce", "property": "point defect", "of": {"defect": "Li on Sr's site"}, "method": {"name": "HSE06 supercell at one k-point, with the atoms held where r²SCAN left them after a search in PBEsol, and corrected for its size", "program": "VASP 6.6.1, with our DFT code for the band gap and the permittivities, and pydefect 0.10.1 for the correction", "known_error": "Only two deep acceptors' levels were checked, which were 0.06 and 0.13 eV deeper than measured; it binds localised holes less deeply than our study in r²SCAN, by up to 2 eV in the widest gaps."}, "notes": ["Charges from +3 to −1 were calculated, in a supercell of 84 atoms whose images lie 11.6 Å apart. There, at one mean-value k-point, away from Γ, VASP relaxed 13 defect structures with PBEsol, and then, with r²SCAN, the best at each charge that the defect held. A relaxation stops, often at its first step in the second functional, once it is predicted to gain under 4 meV more in the first or 8 meV in the second, and that gain is counted. One that runs out of steps may have up to 50 meV left. The size correction (after Kumagai and Oba) uses a static permittivity of 11 to 28 by axis.", "VASP then ran HSE06 on three of the defect's structures and on the perfect cell, with the atoms held. Those are the states that were stable in r²SCAN or might become so, and the hybrid hasn't tested any other charge. The valence-band top is the perfect cell's highest level, moved by r²SCAN's step from its k-point to the true top, and the gap of 4.6 eV is HSE06's by our DFT code. These values leave out spin–orbit coupling, which hardly changes the ground state's gap.", "The remaining notes are on the crystal's structure and ground state.", "The gap in r²SCAN is typically 20 to 30% too narrow, by our tests."], "caution": "Some of these results are doubtful; see the notes after them.", "structure": {"cell": {"a": 5.719, "b": 12.534, "c": 5.806}, "sites": [["Sr", "8f", 0, 0.1469, 0.4873], ["Sn", "4a", 0, 0, 0], ["O", "8e", 0.25, 0.4834, 0.25], ["O", "8f", 0, 0.1628, 0.0466]], "relaxed_in": "r²SCAN", "starting_structure": "a calculated one from the Materials Project"}, "values": {"host_band_gap_eV": 4.61, "stable_charges": [1, -1], "further_charges_may_be_stable": true, "transition_levels": [{"charges": "+1/-1", "above_valence_band_eV": 0.83, "below_conduction_band_eV": 3.78}]}, "ground_state": {"method": "r²SCAN", "program": "our DFT code", "energy_above_hull_meV_per_atom": 0, "magnetic_order": "none"}, "notes_on_the_results": {"notes": ["As the Fermi level rises through the gap, the defect's charge goes from +1 to −1. (+1/−1) lies 0.83 eV above the valence-band top and 3.78 eV below the conduction-band bottom. It takes more than one electron at once, but there the charge 0 lies 0.07 eV higher, so near that a negative U isn't shown.", "Counting from the valence-band top, the study from r²SCAN's energies, in the same gap, has (+1/0) unsettled at 0.29 eV; (0/−1) at 1.17 eV. That study's energy at a charge of 0 isn't plain r²SCAN's, whose self-interaction tends to spread a carrier. The trapped hole's energy is taken from its orbital, as calculated in the same structure without that carrier.", "At a charge of −1, it has 4 O at 2.00 to 2.98 Å, where Sr had 8 O at 2.41 to 2.87 Å (of which 4 O are now 3.29 to 3.67 Å away), and lies 0.9 Å off the site. At a charge of +1, it has 3 O at 2.01 to 2.08 Å, where Sr had 8 O at 2.41 to 2.87 Å (of which 5 O are now 2.83 to 3.87 Å away), and lies 1.1 Å off the site, and one O atom has moved 1.3 Å off its site.", "At a charge of +1, HSE06 leaves a force of 1.1 eV/Å, net of any in the perfect cell, on an atom, so that state might gain up to some tenths of an eV by relaxing. With self-interaction taken out, the study in r²SCAN traps a hole 1.17 eV from the valence-band top, at a charge of 0. Methods can differ by half an eV or more on such a carrier, even on one structure.", "Places off the site weren't searched at a charge of −1, and so small an ion may lie lower at one. This Li has no valence electron left to give once the defect's charge is −1, so at +1 the further holes are on the host's atoms, some of which may have formed a new bond. Only the nearest neighbours are listed, so longer bonds may be left out.", "HSE06 often makes so wide a gap too narrow, by a few tenths of an eV or, in the widest, by over 2 eV, so levels may lie further from one edge or both than is given, and one just inside the true gap may be missed.", "Another form of this crystal is 1 meV per atom lower, so this one may be unstable to a distortion that this supercell can't hold."]}, "run_times": {"this_property": ["Our DFT code, r²SCAN single point (14 atoms, 48 k-points): 7 s on 4 vCPUs (AMD EPYC).", "Our DFT code, HSE06 single point with band energies (14 atoms, 36 k-points, bands at 1 k-point): 25 s on 16 vCPUs (AMD EPYC).", "Our DFT code, r²SCAN single point with band energies (14 atoms, 90 k-points, bands at 4 k-points): 12 s on 4 vCPUs (AMD EPYC).", "Our DFT code, r²SCAN DFPT Γ-point phonons, permittivity and Born charges with their ground state (14 atoms, 48 k-points, further k-points of its own for the field's response): 28 s on 16 vCPUs (AMD EPYC).", "pydefect, finite-size charge corrections, 24 runs: 2 to 4 s each on 4 vCPUs, summing to 69 s.", "Its runs, timed or not, include those on the perfect crystal, and the semilocal search for the defect's structures."]}}